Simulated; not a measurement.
{"material": "amorphous SiO₂/largely crystalline HfO₂ with an oxide layer of 75% Sr and 25% Ta", "family": "dipole layers between amorphous silica and largely crystalline hafnia", "design": {"dopant": "Sr", "codopant": "Ta", "share": 25}, "added_cations_1e14_per_cm2": {"Sr": 5.44, "Ta": 1.81}, "method": "Learned potentials made this structure. NEP89 quenched the two films, and PET-MAD relaxed them, and then, with every mass set to 25 u, melted the middle of the stack at 5000 K, held it at 3200 K for 4.5 ps, cooled it to 1400 K in 9 ps and then to 100 K, and relaxed it. r²SCAN at 500 eV (PAW, Γ point, dipole correction) then relaxed it for up to 12 steps, towards 0.12 eV/Å. Atoms tagged 0 stayed where the potentials put them, and those tagged 2 moved as one body. The undoped stacks' and crystalline oxides' values were calculated beforehand in the DFT code, with the same PAW files. A threshold shift is the vacuum step of a blank, which is the same stack with a layer of HfO₂, less this stack's.", "check_against_measurements": "This method missed its check: for six elements, differences between mean shifts were 0.32 V off, where 0.25 was allowed and predicting no change gives 0.44. That supports a large change's direction, and not its size. The other quantities are unchecked. Measured with Sr alone, in other stacks: the most negative of five caps of unknown dose (Kirsch et al., Applied Physics Letters, 2008), whose shifts were 0.25 to 0.6 V in size (Sivasubramani et al., VLSI Symposium 2007).", "limits": "There is no silicon channel, gate metal or fixed charge, and the layer was put at the interface by hand. The potentials have no explicit long-range electrostatics. PET-MAD's energies favour large dipoles more than r²SCAN's do, so it probably exaggerates differences between layers. The slab's free faces can set its gap. The melt's height is fixed by an assumed volume for each oxide, which the added thickness mostly repeats.", "note": "This is one small glass. Its step scatters from glass to glass by 0.6 to 1.2 V, depending on the layer, so only the mean of many is a prediction. A state's shares are as the DFT code divides it among the atoms, and another division would give other shares.", "zero_of_the_shifts": "The blank only adds HfO₂ to HfO₂, which should shift nothing, yet its vacuum step lies 0.26 ± 0.05 V from that of the stack with no layer, for an unknown cause. So the zero of these shifts is unsure by about that much, and those from the blank were mostly more negative than the measured ones.", "threshold_shift_of_all_cells_V": {"mean": -0.908, "standard_error": 0.078, "cells": 128, "mean_from_the_stack_with_no_layer": -0.643}, "r2SCAN": {"vacuum_step_hafnia_less_silica_eV": -2.696, "slab_gap_eV": 3.192, "highest_filled_state_shares": {"O": 0.96, "Si": 0.04, "Hf": 0.0, "Sr": 0.0, "Ta": 0.0}, "lowest_empty_state_shares": {"O": 0.43, "Si": 0.0, "Hf": 0.55, "Sr": 0.01, "Ta": 0.01}, "threshold_shift_V": 0.31, "largest_force_left_eV_per_angstrom": 0.046, "dopants": {"Sr": {"effective_coordination_number": 4.58, "oxygen_bond_angstrom": 2.508, "share_of_its_oxygens_on_Si": 0.64, "share_of_its_oxygens_on_Hf": 0.41}, "Ta": {"effective_coordination_number": 4.79, "oxygen_bond_angstrom": 1.916, "share_of_its_oxygens_on_Si": 0.2, "share_of_its_oxygens_on_Hf": 0.6}}, "Si_O_Si_bridges": 42, "oxygens_on_one_Si": 13, "O_O_bonds": 0}, "structure_from_the_learned_potentials": {"cell_angstrom": [10.5, 10.5, 29.0], "elements": "O Si Si Si O O O Si O O O Si Si O Si O Si Si Si O Si O O Si O O O Si Si O O O O O Si O O Si O O Si O O O O Si O O Si O O O O Si O Si O O O Si Si O O Si O O O O O O O O Hf O O Hf O O O O Hf O O Hf Hf O Hf O O O Hf O Hf O O O O O Hf O Hf O O O Hf O O Hf O O Hf Hf O O Hf O O O O Hf Hf O O O O Hf O Hf O O Hf O O O Hf O O O Hf O Hf O O Hf O O Sr Ta Sr Sr O O O O Sr O Ta Sr O O O Sr O", "tags": "1110001111100100011011100101100111000101100000110010101100000111001000012121221112122112221111122121211122121111212222112211112222121122222211211111111111111111111", "positions_angstrom": [[3.794, 4.678, 12.303], [5.177, 8.545, 11.474], [6.679, 7.065, 9.018], [1.159, 3.825, 5.853], [6.919, 7.622, 5.868], [6.469, 1.469, 6.09], [10.366, 4.227, 9.801], [8.904, 4.173, 13.277], [2.161, 8.404, 12.917], [7.342, 1.05, 10.963], [5.769, 9.954, 12.104], [8.874, 3.632, 6.178], [10.361, 4.846, 8.353], [6.452, 1.762, 16.587], [3.841, 4.795, 5.657], [1.033, 4.197, 7.44], [7.846, 0.888, 6.767], [8.271, 1.49, 9.685], [3.48, 10.337, 9.982], [4.77, 3.497, 5.258], [1.95, 3.24, 16.537], [9.848, 1.087, 9.93], [9.196, 5.639, 14.116], [8.081, 8.376, 6.752], [1.217, 0.791, 8.089], [10.128, 8.046, 13.246], [1.856, 8.238, 7.27], [0.012, 6.653, 13.983], [0.528, 10.4, 9.55], [8.982, 2.022, 6.472], [10.392, 9.069, 8.722], [2.924, 2.426, 15.598], [7.842, 3.408, 14.215], [3.954, 3.701, 9.836], [2.26, 1.358, 6.987], [3.602, 4.779, 7.256], [3.718, 9.927, 8.48], [7.65, 4.499, 10.433], [2.317, 4.683, 5.064], [7.97, 3.093, 9.673], [4.727, 3.81, 11.298], [7.567, 8.204, 8.312], [1.594, 2.268, 5.838], [10.159, 4.002, 5.227], [4.715, 6.122, 5.335], [6.066, 3.047, 6.141], [4.932, 7.484, 12.67], [4.712, 0.86, 10.214], [0.318, 7.854, 7.746], [0.245, 6.421, 8.519], [2.041, 0.488, 10.318], [8.157, 9.908, 6.211], [1.194, 5.871, 13.194], [4.162, 3.597, 8.198], [8.442, 4.715, 11.821], [5.794, 0.942, 11.399], [7.372, 3.883, 5.616], [3.384, 2.216, 7.799], [7.768, 0.681, 8.353], [3.17, 9.232, 7.104], [5.41, 7.195, 6.345], [6.036, 7.795, 10.326], [7.62, 5.826, 9.495], [0.706, 9.175, 12.61], [5.585, 6.609, 7.86], [2.811, 0.039, 6.21], [0.741, 10.499, 13.559], [9.612, 7.793, 6.625], [8.996, 4.578, 7.501], [4.389, 8.449, 6.413], [5.712, 3.369, 7.713], [0.399, 2.56, 16.645], [4.332, 10.476, 23.507], [6.11, 4.505, 10.968], [5.804, 10.477, 22.122], [3.426, 0.016, 19.822], [3.039, 8.734, 23.879], [8.324, 6.975, 21.928], [4.34, 8.545, 19.741], [4.449, 1.785, 20.101], [3.364, 3.551, 19.829], [8.328, 3.476, 21.929], [1.875, 8.789, 20.189], [4.332, 3.477, 23.51], [6.916, 5.229, 22.414], [10.087, 0.0, 18.185], [5.768, 5.157, 18.06], [5.799, 6.978, 22.12], [0.233, 1.726, 23.93], [0.232, 8.728, 23.933], [5.946, 1.832, 18.58], [9.649, 1.977, 19.692], [0.768, 1.643, 18.593], [7.211, 1.684, 20.204], [2.006, 8.636, 16.598], [3.079, 10.478, 21.921], [5.48, 8.725, 23.935], [1.985, 5.133, 20.325], [9.584, 3.476, 23.51], [9.623, 8.454, 19.462], [1.666, 5.231, 22.408], [10.212, 3.247, 13.147], [7.285, 3.64, 18.265], [4.843, 0.088, 18.282], [1.669, 1.728, 22.407], [0.548, 6.98, 22.117], [7.871, 10.189, 14.929], [6.919, 1.727, 22.415], [4.723, 3.405, 18.176], [1.897, 1.711, 20.3], [5.938, 8.788, 18.559], [0.9, 8.895, 18.425], [5.804, 3.478, 22.123], [0.426, 6.834, 15.559], [1.668, 8.729, 22.406], [0.553, 10.478, 22.116], [0.231, 5.228, 23.933], [5.477, 5.228, 23.936], [1.432, 6.892, 18.333], [8.448, 3.649, 19.854], [9.582, 6.977, 23.51], [8.33, 10.471, 21.929], [7.176, 5.222, 20.376], [5.937, 5.186, 16.142], [3.468, 6.688, 14.922], [8.604, 10.437, 19.681], [3.077, 3.479, 21.926], [9.587, 10.474, 23.509], [8.29, 5.229, 23.883], [8.293, 1.729, 23.885], [3.033, 6.593, 13.01], [3.037, 5.233, 23.879], [2.101, 0.112, 18.292], [7.201, 8.795, 20.25], [6.918, 8.727, 22.413], [3.072, 6.986, 21.924], [0.552, 3.479, 22.118], [3.04, 1.73, 23.878], [4.329, 6.979, 23.508], [5.481, 1.727, 23.936], [3.047, 6.778, 19.738], [3.885, 6.565, 17.687], [8.29, 8.726, 23.886], [8.37, 6.874, 19.82], [1.775, 4.832, 16.319], [9.434, 5.271, 19.111], [5.37, 3.082, 14.834], [2.333, 6.756, 16.516], [9.542, 1.387, 14.557], [2.734, 10.402, 14.972], [2.184, 3.132, 18.184], [3.748, 8.978, 10.842], [5.192, 2.36, 12.098], [4.468, 5.317, 19.815], [1.012, 2.859, 11.13], [0.337, 9.486, 11.077], [6.388, 10.488, 15.895], [6.178, 7.078, 14.776], [5.852, 8.716, 16.513], [6.943, 6.938, 18.362], [7.317, 10.362, 18.18], [9.645, 4.892, 16.592], [5.068, 0.383, 14.702]]}, "structure_after_r2SCAN": {"cell_angstrom": [10.5, 10.5, 29.0], "elements": "O Si Si Si O O O Si O O O Si Si O Si O Si Si Si O Si O O Si O O O Si Si O O O O O Si O O Si O O Si O O O O Si O O Si O O O O Si O Si O O O Si Si O O Si O O O O O O O O Hf O O Hf O O O O Hf O O Hf Hf O Hf O O O Hf O Hf O O O O O Hf O Hf O O O Hf O O Hf O O Hf Hf O O Hf O O O O Hf Hf O O O O Hf O Hf O O Hf O O O Hf O O O Hf O Hf O O Hf O O Sr Ta Sr Sr O O O O Sr O Ta Sr O O O Sr O", "tags": "1110001111100100011011100101100111000101100000110010101100000111001000012121221112122112221111122121211122121111212222112211112222121122222211211111111111111111111", "positions_angstrom": [[3.849, 4.602, 12.257], [5.181, 8.532, 11.436], [6.685, 7.056, 8.996], [1.159, 3.825, 5.853], [6.919, 7.622, 5.868], [6.469, 1.469, 6.09], [10.359, 4.226, 9.799], [8.903, 4.006, 13.137], [2.137, 8.267, 12.859], [7.396, 1.082, 10.959], [5.842, 9.921, 12.014], [8.874, 3.632, 6.178], [10.361, 4.846, 8.353], [6.652, 1.352, 16.267], [3.841, 4.795, 5.657], [1.033, 4.197, 7.44], [7.846, 0.888, 6.767], [8.309, 1.486, 9.654], [3.488, 10.352, 9.973], [4.77, 3.497, 5.258], [1.96, 2.91, 16.236], [9.872, 1.085, 9.925], [9.19, 5.476, 13.966], [8.081, 8.376, 6.752], [1.217, 0.791, 8.089], [10.11, 7.845, 13.1], [1.856, 8.238, 7.27], [0.038, 6.455, 13.81], [0.544, 10.402, 9.529], [8.982, 2.022, 6.472], [10.392, 9.069, 8.722], [2.946, 2.148, 15.275], [7.833, 3.263, 14.08], [3.933, 3.671, 9.828], [2.26, 1.358, 6.987], [3.602, 4.779, 7.256], [3.718, 9.927, 8.48], [7.664, 4.463, 10.326], [2.317, 4.683, 5.064], [7.98, 3.072, 9.56], [4.768, 3.746, 11.246], [7.567, 8.204, 8.312], [1.594, 2.268, 5.838], [10.159, 4.002, 5.227], [4.715, 6.122, 5.335], [6.066, 3.047, 6.141], [4.929, 7.452, 12.614], [4.742, 0.862, 10.17], [0.318, 7.854, 7.746], [0.245, 6.421, 8.519], [2.054, 0.503, 10.319], [8.157, 9.908, 6.211], [1.214, 5.703, 12.982], [4.162, 3.597, 8.198], [8.435, 4.619, 11.728], [5.843, 0.908, 11.335], [7.372, 3.883, 5.616], [3.384, 2.216, 7.799], [7.768, 0.681, 8.353], [3.17, 9.232, 7.104], [5.41, 7.195, 6.345], [6.017, 7.759, 10.298], [7.642, 5.83, 9.462], [0.676, 9.023, 12.547], [5.585, 6.609, 7.86], [2.811, 0.039, 6.21], [0.658, 10.276, 13.573], [9.612, 7.793, 6.625], [8.996, 4.578, 7.501], [4.389, 8.449, 6.413], [5.712, 3.369, 7.713], [0.444, 2.184, 16.386], [4.521, 10.063, 23.184], [6.123, 4.463, 10.871], [5.994, 10.064, 21.799], [3.588, -0.385, 19.471], [3.229, 8.321, 23.556], [8.514, 6.562, 21.605], [4.494, 8.145, 19.381], [4.621, 1.377, 19.755], [3.517, 3.142, 19.493], [8.517, 3.063, 21.606], [2.047, 8.428, 19.886], [4.521, 3.064, 23.187], [7.105, 4.816, 22.091], [10.228, -0.385, 17.911], [5.891, 4.782, 17.775], [5.988, 6.565, 21.797], [0.422, 1.313, 23.607], [0.422, 8.315, 23.61], [6.112, 1.447, 18.245], [9.811, 1.594, 19.409], [0.904, 1.261, 18.288], [7.371, 1.274, 19.878], [2.114, 8.246, 16.362], [3.268, 10.065, 21.599], [5.669, 8.312, 23.612], [2.146, 4.713, 20.008], [9.773, 3.063, 23.188], [9.768, 8.055, 19.164], [1.855, 4.818, 22.085], [10.202, 3.075, 13.041], [7.428, 3.244, 17.945], [5.009, -0.308, 17.915], [1.858, 1.316, 22.084], [0.737, 6.567, 21.794], [7.775, 9.804, 14.494], [7.108, 1.314, 22.092], [4.868, 3.004, 17.822], [2.073, 1.31, 19.976], [6.107, 8.379, 18.22], [1.037, 8.514, 18.14], [5.993, 3.065, 21.8], [0.45, 6.558, 15.393], [1.858, 8.316, 22.083], [0.742, 10.065, 21.794], [0.42, 4.815, 23.61], [5.667, 4.815, 23.613], [1.546, 6.515, 18.112], [8.605, 3.248, 19.528], [9.771, 6.564, 23.187], [8.519, 10.058, 21.607], [7.342, 4.818, 20.059], [6.062, 4.878, 15.875], [3.527, 6.352, 14.732], [8.742, 10.032, 19.367], [3.266, 3.066, 21.603], [9.776, 10.062, 23.186], [8.48, 4.816, 23.561], [8.482, 1.316, 23.562], [3.06, 6.476, 12.854], [3.226, 4.82, 23.556], [2.252, -0.258, 17.953], [7.353, 8.379, 19.94], [7.107, 8.314, 22.09], [3.262, 6.574, 21.601], [0.741, 3.066, 21.795], [3.23, 1.317, 23.556], [4.518, 6.566, 23.185], [5.67, 1.314, 23.613], [3.198, 6.367, 19.423], [3.959, 6.074, 17.427], [8.48, 8.314, 23.563], [8.535, 6.471, 19.499], [1.722, 4.488, 16.024], [9.578, 4.866, 18.789], [5.369, 2.782, 14.702], [2.379, 6.36, 16.267], [9.382, 1.124, 14.311], [2.677, 10.141, 14.858], [2.295, 2.773, 17.863], [3.745, 9.006, 10.855], [5.237, 2.316, 12.06], [4.63, 4.892, 19.54], [1.115, 2.884, 11.073], [0.364, 9.456, 11.042], [6.383, 10.082, 15.589], [6.491, 6.668, 14.392], [5.985, 8.261, 16.19], [7.116, 6.532, 18.045], [7.477, 9.932, 17.86], [9.598, 4.49, 16.269], [4.995, 0.078, 14.532]]}, "run_times": ["melt and quench of 2 cells with the learned potential PET-MAD, 64 runs (163 atoms): 2,571 to 5,003 s each on 4 vCPUs (AMD EPYC, Intel Xeon).", "r²SCAN relaxation, 128 runs (163 atoms): 130 to 856 s each on 16 vCPUs (AMD EPYC, Intel Xeon).", "HSE06 single point, 4 runs (163 atoms): 419 to 709 s each on 16 vCPUs (AMD EPYC, Intel Xeon)."]}